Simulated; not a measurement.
{"formula": "Fr2NpCl6", "space_group": "Fm-3m", "property": "band gap", "method": {"name": "HSE06, without phonons or spin–orbit coupling", "program": "dft", "known_error": "We have no test on such magnets, and in our tests on four magnetic dioxides of actinides HSE06 missed the measured gap by 0.3 eV on average."}, "notes": ["Spin–orbit coupling, which is left out, splits a partly filled f shell, and may change this gap markedly.", "The remaining notes are on the crystal's structure and ground state.", "Nearly all the compounds of Fr from which the hull is built are copies of like elements' compounds, so a missing competing phase is likelier than usual.", "A partly filled 5f shell has several states in r²SCAN, and a calculation can end in one that is up to 0.1 eV per atom above the lowest, with another gap and another ranking of the magnetic orders.", "The ground state's moments on neptunium are the spins alone, without the orbital moments that spin–orbit coupling brings. The real moments on neptunium, and their order, may be quite different, or they may vanish.", "r²SCAN puts the filled 5f levels of neptunium too high and the empty ones too low, so the real gap may be much wider than r²SCAN's, as it was by 1.5 to 2 eV in our tests of three dioxides.", "r²SCAN+rVV10 can choose the wrong magnetic order, or give one to a crystal that really has none."], "caution": "The crystal's structure or ground state is in some doubt; see the notes after the results.", "structure": {"cell": {"a": 10.615}, "sites": [["Fr", "8c", 0.25, 0.25, 0.25], ["Np", "4a", 0, 0, 0], ["Cl", "24e", 0.2455, 0, 0]], "relaxed_in": "r²SCAN+rVV10", "starting_structure": "a guess, made by putting other elements into another crystal's structure, with its cell estimated from like compounds, by learned potentials and a fit to DFT's volumes"}, "values": {"band_gap_eV": 3.66, "gap_type": "direct", "valence_top_at": "L", "conduction_bottom_at": "L", "least_direct_gap_eV": 3.66, "band_gap_with_spin_orbit_eV": null}, "ground_state": {"method": "r²SCAN+rVV10", "program": "dft", "energy_above_hull_meV_per_atom": 0, "band_gap_eV": 1.81, "band_gap_with_spin_orbit_eV": 1.66, "magnetic_order": "ferromagnetic", "kind_of_order_is_decided_in_this_method": false}, "notes_on_the_results": {"notes": ["Both edges belong to the majority spin.", "HSE06 with spin–orbit coupling isn't set up here for magnets. The change that the coupling makes in r²SCAN+rVV10 would leave a gap of 3.52 eV, but what it does to this partly filled shell there needn't hold in HSE06.", "The remaining notes are on the crystal's structure and ground state.", "The magnetic order is undecided, since the lowest states are too close to rank with confidence.", "The gap depends on the order: in r²SCAN+rVV10 and on the same k-points, another state, with opposed spins and no net moment, has a gap that is 0.09 eV wider."]}, "run_times": {"this_property": ["HSE06 single point with band energies, 2 runs (9 atoms, 3×3×3 k-mesh, bands at 3 k-points, spin-polarised): 4.0 to 4.5 min each on 16 vCPUs (Intel Xeon).", "PBEsol+U single point, 3 runs (9 atoms, 2×2×2 k-mesh, spin-polarised): 14 to 18 s each on 4 vCPUs (Intel Xeon), summing to 47 s.", "PBEsol+U search for the lowest filling of the orbitals (9 atoms, 2×2×2 k-mesh, spin-polarised, light settings): 98 s on 4 vCPUs (Intel Xeon).", "Together these used 2.5 vCPU-hours."]}}